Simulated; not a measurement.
{"title": "First ligand exchange, on amorphous HfO₂ with 6.7 OH per nm²: WF₆ binds at O–H and loses F as HF", "sort": "first ligand exchange", "process": "Steps of this sort occur in a precursor's half-cycle of atomic layer deposition. These molecules and this surface are one of many combinations that were calculated for comparison, and need not be a working process.", "equation": "O–H* + WF₆ → O–WF₅* + HF", "notation": "A star marks what is bound to the surface.", "surface": "amorphous HfO₂ with 6.7 OH per nm²", "molecules": ["WF₆, tungsten hexafluoride", "HF, hydrogen fluoride"], "series": [{"series": "on several surfaces: WF₆ binds at X–H and loses F as HF", "what_changes": "the surface", "here": "amorphous HfO₂ with 6.7 OH per nm²"}], "method": {"slab": "The slab was cut from a glass that the learned potential PET-MAD-S 1.6 quenched from the melt, and that r²SCAN+rVV10 relaxed to zero stress. Its lower part is held, and carries three split water molecules. That potential placed the water, and annealed the slab, and r²SCAN+rVV10 then chose among several forms. This is one patch of 1.2 nm² of one glass, whose sites differ from each other and from other patches'. For this record DFT relaxed all but the 49 held atoms of the slab's 105 (Hf₂₈H₁₄O₆₃), in a periodic cell of 11.05 by 10.82 Å at 92° (1.19 nm²) that is 30 Å high. Any DFT that went into making the slab beforehand, as for its lattice constants, was done in our DFT code, another plane-wave PAW code.", "dft": "Plane-wave PAW DFT in VASP 6.6.1, with a cutoff of 500 eV, the Γ point alone, Gaussian smearing of 0.01 eV and a dipole correction. Each gas is one molecule in a box, at the same cutoff. The PAW datasets are VASP's F_GW_new, H_GW, Hf_sv_GW, O_GW_new and W_sv_GW, whose projectors are applied in real space on slabs. Structures were converged on r²SCAN+rVV10's own forces, to 0.03 eV/Å unless a doubt says otherwise, by our optimiser, in which a learned potential only chooses the next point. Each energy is then a single point from a fresh start, with its total moment held at a whole number. Where a closed shell on a slab had orbitals that polarise easily, or a narrow gap, a start with opposed moments was tried too, and a triplet if that won, if the gap was narrow or, in r²SCAN+rVV10, if one atom had filled and empty levels close together. A molecule with a small gap was tried at other total moments. Other methods began from r²SCAN+rVV10's moments, and on a slab kept an open shell's total. The lowest state is given, and that search can miss a lower one. The values in HSE06-D3(BJ), rev-vdW-DF2 and RPBE are such single points on r²SCAN+rVV10's structures, and not those methods' own minima or saddles. RPBE has no dispersion term, so can put a state that dispersion binds, as it does a large adsorbed molecule, far too high. Short launches in RPBE start each run, seed its spins, and print the charges of r²SCAN+rVV10's orbitals, which they then hold still. Their energies and forces, of which VASP can warn, aren't used.", "search": "Paths were searched with the potential PET-MAD (PET-MAD-S 1.6, learned from r²SCAN without spin), with D3(BJ) added. From 32 choices of reacting atoms it relaxed 224 poses with the bonds half made, tried to climb from 37 of them to saddles, and drove the bonds from 20 other starts, and found 16 paths, repeats included. The choices were of these sorts: at an OH bonded to one Hf, with that group's own hydrogen; at an OH bonded to two Hf, with that group's own hydrogen; at an OH bonded to one Hf, with the proton of a neighbour, an OH bonded to one Hf; at an OH bonded to one Hf, with the proton of a neighbour, an OH bonded to two Hf; at an OH bonded to two Hf, with the proton of a neighbour, an OH bonded to two Hf; at an OH bonded to two Hf, with that group's own hydrogen, from a start that also touches an OH bonded to one Hf; at an OH bonded to one Hf, with that group's own hydrogen, from a start that also touches an OH bonded to two Hf; at an OH bonded to two Hf, with that group's own hydrogen, from a start that also touches an O atom bonded to three Hf. A second learned potential made 186 further searches for saddles and relaxed 200 poses of the adsorbed gas. 6 of the lowest paths were then tried in DFT. A path, or another reaction altogether, may exist.", "zero_point_terms": "They are harmonic, from the vibrations of 13 atoms at and around the reacting bonds, with all the others held. Each is for r²SCAN+rVV10's own states, and needn't suit a method whose value is between others. DFT's are from central differences of 0.03 Å, which soften the turning of an X–H, so that a free H₂'s or HF's reads up to about 200i cm⁻¹. "}, "known_errors": ["This sort of step missed our check against measurements. Against 4 measured apparent activation energies, of silanes with silica's OH and of water with Al–CH₃, with zero-point terms added, r²SCAN+rVV10 was off by 0.27 eV on average (31% of their mean size), and too low in 2. On the same structures the error was 0.26 eV (30%) in HSE06-D3(BJ), 0.28 eV (33%) in rev-vdW-DF2, 0.48 eV (56%) in RPBE. Of 5 differences over 0.3 eV between those cases, r²SCAN+rVV10 had the right sign in 3, and was off by 0.45 eV (55%) on average. One reference was measured in supercritical CO₂, and one is our slope through two measured rates. No barrier of a metal precursor, or on a nitride, was checked. As a rough test of energies, one molecule's ligand exchanges in r²SCAN+rVV10 released this share of a whole cycle's measured heat, which includes the film's condensation: 72% for Al₂O₃. These checks, and any counts of repeated searches, are from calculations in our DFT code, another code. On our DFT code's structures for 81 cases, VASP's barriers and energies differed from that code's by a mean 0.016 eV in r²SCAN+rVV10 (1.4% of their mean size), by 0.009 eV or less in HSE06-D3(BJ) and RPBE (under 1%), and by 0.031 eV in rev-vdW-DF2 (3%). In the 38 quickest of 64 cases that were repeated whole, r²SCAN+rVV10's values differed by a median 0.013 eV (1%). But three of those searches ended with another path or site, and had values up to fourfold, or 1.5 eV, apart.", "In 97 random steps of this kind, searched with one potential, a second search with twice the tries found a path more than 0.1 eV lower, or one with no barrier, in 16, where barriers averaged 0.9 eV. Three slower ones hadn't ended, and neither search can find a mechanism that wasn't among its routes.", "In our DFT code, a finer k-mesh moved barriers and reaction energies by under 0.01 eV on average (under 1%), and by 0.17 eV at most.", "Energies are electronic ones, extrapolated to no smearing, with no zero-point, thermal or entropy terms and no spin–orbit coupling. They hold for this slab and coverage, and the slab's size wasn't varied for this case."], "doubts": ["Some of these results are doubtful; see the notes after them."], "reacting_bonds": {"where_the_product's_search_began": "at an OH bonded to one Hf, with the proton of a neighbour, an OH bonded to one Hf", "bonds_to_form": ["H104–F108", "W106–O100"], "bonds_to_break": ["O103–H104"], "pairs_that_the_search_drew_together": ["H101–O103"], "bonds_free_to_break_or_stay": ["W106–F108", "O100–H101"]}, "outcome": "No path for this step was found, so the barrier is unknown. One search ended thus: “The search hadn't ended after 260 DFT calculations.” The product is the lowest that a separate search with the potential found, relaxed by DFT.", "values": [{"quantity": "barrier", "definition": "No path was found.", "eV": null}, {"quantity": "adsorption energy", "definition": "The energy of the adsorbed complex less that of the reactants apart. It's negative where the gas binds. The value includes a change of the surface's own, in which O51–Hf55, Hf55–O94, Hf79–O81 and O97–H98 parted. Places near the reacting sites were searched, and DFT also began from the lowest pose of a separate search over the whole face.", "eV": {"r²SCAN+rVV10": -1.33, "HSE06-D3(BJ)": -1.32, "rev-vdW-DF2": -1.0, "RPBE": -0.02}}, {"quantity": "reaction energy", "definition": "The energy of the products apart less that of the reactants apart. It's negative where the step releases energy.", "eV": {"r²SCAN+rVV10": -1.19, "HSE06-D3(BJ)": -1.28, "rev-vdW-DF2": -0.89, "RPBE": 0.15}}], "notes": ["HSE06-D3(BJ)'s exact exchange is on VASP's coarser grid (PRECFOCK = Fast). "], "states": {"about": "All of these are r²SCAN+rVV10's, unless a key names another method. An atom's number is its place in the cell, and a bonded neighbour is any atom within about 1.3 times the sum of the covalent radii, which at a saddle can be a mere contact. Energies count from the surface before the step, with any arriving gas far away. Stiff vibrations are the harmonic ones above 1300 cm⁻¹, of the atoms around the reacting bonds alone. A slab's gap and edges are those of the whole thin slab at its k-points, surface states and underside included, so they aren't the material's own. Where a molecule has no bound empty level, its LUMO is a state of its box. The dipole is the whole cell's, and is positive where its positive end is on top. Bader's charges are from VASP's smooth valence density, in basins that critic2 found, and in tests lay up to 0.23 e from those of our DFT code (about 6% of Si's, and 10% of H's). ", "in_order": [{"state": "the surface before the step", "is": "a minimum", "lengths_Å": {"O103–H104": 0.96, "H101–O103": 2.19, "O100–H101": 0.97}, "stiff_vibrations_per_cm": [3643, 3839], "bonded_neighbours_Å": {"O100": "H101 0.97, Hf71 2.00", "H101": "O100 0.97", "O103": "H104 0.96, Hf55 2.03", "H104": "O103 0.96"}, "bader_charges_e": {"O100": -1.3, "H101": 0.64, "O103": -1.28, "H104": 0.59}, "gap_eV": {"r²SCAN+rVV10": 4.26, "HSE06-D3(BJ)": 5.28}, "band_edges_from_the_vacuum_eV": {"r²SCAN+rVV10": {"highest_filled": -5.68, "lowest_empty": -1.43}, "HSE06-D3(BJ)": {"highest_filled": -6.39, "lowest_empty": -1.11}}, "dipole_e_Å": 0.45}, {"state": "the arriving gas", "is": "a molecule of WF₆", "lengths_Å": {"W106–F108": 1.84}, "bonded_neighbours_Å": {"W106": "F107 1.84, F108 1.84, F111 1.84, F110 1.84, F109 1.84, F112 1.84", "F108": "W106 1.84"}, "bader_charges_e": {"W106": 3.44, "F108": -0.57}, "homo_lumo_gap_eV": {"r²SCAN+rVV10": 5.91, "HSE06-D3(BJ)": 7.31}}, {"state": "the adsorbed complex", "is": "a minimum off the path, the lowest that was found with the gas whole and none of the step's bonds parted, which may lie at another site", "energy_eV": -1.33, "lengths_Å": {"W106–F108": 1.87, "W106–O97": 1.86, "F107–Hf55": 2.26}, "stiff_vibrations_per_cm": [3530, 3849], "bonded_neighbours_Å": {"Hf55": "O81 1.92, O103 1.96, O70 2.06, O72 2.17, O97 2.26, F107 2.26", "O97": "W106 1.86, Hf79 2.18, Hf55 2.26", "W106": "F111 1.85, F108 1.87, F109 1.88, F112 1.88, F110 2.02, F107 2.07, O97 1.86", "F107": "W106 2.07, Hf55 2.26", "F108": "W106 1.87"}, "bader_charges_e": {"Hf55": 2.64, "O97": -1.15, "W106": 3.36, "F107": -0.71, "F108": -0.59, "sum over the atoms from the gas": -0.47}, "gap_eV": {"r²SCAN+rVV10": 1.84, "HSE06-D3(BJ)": 2.84}, "dipole_e_Å": -0.03, "other_bonds_since_the_reactants": "Hf55–F107, Hf79–F110, O94–H98 and O97–W106 formed, and Hf24–O81, O51–Hf55, Hf55–O94, Hf79–O81 and O97–H98 parted"}, {"state": "the surface after the step", "is": "a minimum", "lengths_Å": {"W106–O100": 1.76, "H101–O103": 0.97, "O100–H101": 3.53}, "stiff_vibrations_per_cm": [3760], "bonded_neighbours_Å": {"O100": "W106 1.76, Hf71 2.24", "H101": "O103 0.97", "O103": "H101 0.97, W106 2.13, Hf55 2.18", "W106": "O100 1.76, O103 2.13, F110 1.89, F107 1.89, F111 1.92, F109 1.92, F112 2.09"}, "bader_charges_e": {"O100": -1.0, "H101": 0.65, "O103": -1.25, "W106": 3.27}, "gap_eV": {"r²SCAN+rVV10": 2.8, "HSE06-D3(BJ)": 3.83}, "band_edges_from_the_vacuum_eV": {"r²SCAN+rVV10": {"highest_filled": -6.49, "lowest_empty": -3.69}, "HSE06-D3(BJ)": {"highest_filled": -7.21, "lowest_empty": -3.38}}, "dipole_e_Å": -0.08, "other_bonds_since_the_reactants": "Hf71–F112 and O103–W106 formed"}, {"state": "the leaving gas", "is": "a molecule of HF", "lengths_Å": {"H104–F108": 0.92}, "stiff_vibrations_per_cm": [4052], "bonded_neighbours_Å": {"H104": "F108 0.92", "F108": "H104 0.92"}, "bader_charges_e": {"H104": 0.75, "F108": -0.75}, "homo_lumo_gap_eV": {"r²SCAN+rVV10": 9.72, "HSE06-D3(BJ)": 10.73}}]}, "structures": {"about": "Positions in Å of the reacting groups and the atoms that hold them, with the vacuum along +z. The slab is periodic in its plane, so two bonded atoms may be printed a cell apart. The minima and saddles are r²SCAN+rVV10's.", "the surface before the step": "Hf55 4.19 4.67 16.79; Hf71 7.42 6.70 15.37; O100 6.64 7.65 16.95; H101 6.04 7.15 17.53; O103 4.91 5.53 18.48; H104 5.67 5.20 18.97", "the surface after the step": "Hf55 4.19 4.72 16.67; Hf71 7.44 6.65 15.41; O100 5.95 7.77 16.65; H101 5.07 5.46 19.18; O103 5.35 5.64 18.27; W106 6.25 7.57 18.38; F107 7.93 8.41 18.36; F109 4.47 7.69 19.09; F110 6.83 6.78 19.99; F111 5.92 9.40 18.84; F112 7.61 6.24 17.53"}, "notes_on_the_results": {"doubts": ["Off the path, the search met a minimum at -1.96 eV in r²SCAN+rVV10, in which bonds have already changed (O100–H101 parted). So there may be an easier way, and no value counts from it.", "By the adsorbed complex, O97–H98 parted too. The equation doesn't show that, and the energies include it."]}, "run_times": ["search for the step's paths with the learned potential PET-MAD and D3(BJ) (112 atoms): 12,718 s on 16 vCPUs (AMD EPYC).", "first guesses at the step's saddles with the learned potential PET-MAD and D3(BJ) (112 atoms): 567 s on 16 vCPUs (AMD EPYC).", "searches for saddles and their ends with a learned potential, and not DFT, 3 runs (112 atoms): 31 to 742 s each on one shared H100.", "turning groups about their bonds, with no energies: 3 s on 4 vCPUs (Intel Xeon).", "relaxations with a learned potential, and not DFT, 2 runs (110 to 112 atoms): 60 to 75 s each on one shared H100.", "checks of the proposed structures with the learned potential PET-MAD and D3(BJ), 2 runs (112 atoms): 34 to 551 s each on 8 vCPUs (Intel Xeon).", "r²SCAN+rVV10 relaxation in VASP, with the learned potential PET-MAD choosing the steps, 12 runs (105 to 112 atoms): 420 to 1,111 s each on 32 vCPUs (AMD EPYC, Intel Xeon).", "r²SCAN+rVV10 single point in VASP, after a rough start in RPBE, 12 runs (105 to 112 atoms): 294 to 735 s each on 32 vCPUs (AMD EPYC, Intel Xeon).", "r²SCAN+rVV10 relaxation of a molecule in VASP, with the learned potential PET-MAD choosing the steps, 2 runs (2 to 7 atoms): 91 to 1,359 s each on 8 vCPUs (AMD EPYC).", "r²SCAN+rVV10 single point of a molecule in VASP, after a rough start in RPBE, 2 runs (2 to 7 atoms): 93 to 162 s each on 8 vCPUs (AMD EPYC).", "r²SCAN+rVV10 search for saddles and their ends in VASP, with the learned potential PET-MAD choosing the steps (112 atoms): 86,745 s on 32 vCPUs (AMD EPYC).", "search for the lowest product with the learned potential PET-MAD and D3(BJ) (112 atoms): 639 s on 16 vCPUs (AMD EPYC).", "relaxations with the learned potential PET-MAD and D3(BJ) (110 atoms): 265 s on 16 vCPUs (AMD EPYC).", "rev-vdW-DF2 single point of a molecule in VASP, after a rough start in RPBE, 2 runs (2 to 7 atoms): 35 to 128 s each on 8 vCPUs (AMD EPYC).", "RPBE single point of a molecule in VASP, after a rough start in RPBE, 2 runs (2 to 7 atoms): 32 to 72 s each on 8 vCPUs (AMD EPYC).", "HSE06-D3(BJ) single point of a molecule in VASP, after a rough start in RPBE, 2 runs (2 to 7 atoms): 26 to 55 s each on 8 vCPUs (AMD EPYC).", "rev-vdW-DF2 single point in VASP, after a rough start in RPBE, 3 runs (105 to 112 atoms): 385 to 617 s each on 16 vCPUs (AMD EPYC, Intel Xeon).", "RPBE single point in VASP, after a rough start in RPBE, 3 runs (105 to 112 atoms): 179 to 1,495 s each on 16 vCPUs (AMD EPYC, Intel Xeon).", "HSE06-D3(BJ) single point in VASP, after a rough start in RPBE, 3 runs (105 to 112 atoms): 927 to 2,473 s each on 32 vCPUs (AMD EPYC, Intel Xeon).", "r²SCAN+rVV10 force constants by finite differences in VASP, 3 runs (105 to 112 atoms): 4,692 to 17,230 s each on 32 vCPUs (AMD EPYC, Intel Xeon).", "r²SCAN+rVV10 force constants by finite differences in VASP, 2 runs (2 to 7 atoms): 237 to 1,571 s each on 8 vCPUs (AMD EPYC)."]}